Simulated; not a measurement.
{"formula": "Y4CNS2", "space_group": "P2/m", "property": "Bader charges", "method": {"name": "r²SCAN, with Bader's analysis of the density", "program": "our DFT code", "known_error": "In our tests on over 100 crystals, our DFT code's and VASP's mean charges of an element differed by 0.01 e in the median, and by about 0.3 e at most, in perchlorates, where our DFT code's match a calculation with all the electrons."}, "notes": ["A Bader charge is not an oxidation state: in a salt it's usually smaller, and in an alloy it also counts how the atoms share the space.", "Our own script averages the atoms' charges, and gives any maximum of the density on a bond between two like atoms of a non-metal or metalloid to those atoms.", "Electrons between the atoms, as in an electride, count as an atom's unless the density has a maximum there."], "structure": {"cell": {"a": 6.349, "b": 3.675, "c": 6.63, "beta": 108.66}, "sites": [["Y", "2m", 0.2621, 0, 0.7896], ["Y", "2n", 0.2373, 0.5, 0.2129], ["C", "1a", 0, 0, 0], ["N", "1e", 0.5, 0.5, 0], ["S", "1f", 0, 0.5, 0.5], ["S", "1g", 0.5, 0, 0.5]], "relaxed_in": "r²SCAN", "starting_structure": "a calculated one from the Alexandria database"}, "values": {"mean_charges_e": {"Y": 1.85, "C": -2.33, "N": -2.02, "S": -1.52}, "mean_basin_volumes_Å3": {"Y": 14.2, "C": 20.3, "N": 17.9, "S": 25.8}}, "ground_state": {"method": "r²SCAN", "program": "our DFT code", "energy_above_hull_meV_per_atom": 14, "magnetic_order": "none"}, "run_times": {"this_property": ["Our DFT code, r²SCAN single point with Bader charges (8 atoms, 616 k-points): 7 s on 16 vCPUs (AMD EPYC)."]}}